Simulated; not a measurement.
{"formula": "Sr2GaAsSe5", "space_group": "Cmc2_1", "property": "phonon spectrum", "method": {"name": "harmonic phonons by finite displacements in r²SCAN+rVV10", "program": "Our DFT code for the forces and phonopy 4.13 for the interpolation, with our own scripts for the force constants and sums", "known_error": "In our tests of r²SCAN, 11 of 136 crystals with a measured structure had an imaginary mode, and in 7 crystals whose lowest mode was at 20i to 73i cm⁻¹, VASP's lay within 9 cm⁻¹ of it."}, "notes": ["The force constants are from frozen waves at 6 distinct wavevectors, on a superlattice that is at least 8 Å across.", "The LO–TO splitting is from Born charges and ε∞ found by perturbation theory in our DFT code with r²SCAN.", "The optical frequencies at Γ are without the shift of the longitudinal modes.", "The zone's boundary is listed only where a wave doubles the cell.", "The dispersion's lines are in the reciprocal axes of the conventional cell, and run from Γ up to the wave that doubles the primitive cell. A point with * is interpolated, which is least sure for the lowest branches, and can make a real mode imaginary. At ζ = 0 the longitudinal modes have their shift for that direction. On a superlattice under 10 Å across, a low mode with * can be off by half or more, as one was in our test of HfVGe.", "A negative frequency is an imaginary one.", "Wavevectors q are in the reciprocal axes of the conventional cell. After ≡ comes the shortest equivalent one.", "The remaining notes are on the crystal's structure and ground state.", "The gap in r²SCAN+rVV10 is typically 20 to 30% too narrow, by our tests."], "caution": "Some of these results are doubtful; see the notes after them.", "values": {"has_imaginary_modes": true, "most_imaginary_frequency_cm-1": -83, "most_imaginary_at": "q = (1, 0, 0) ≡ (0, 1, 0)", "highest_frequency_cm-1": 284, "optical_frequencies_at_gamma_cm-1": [-83, -62, 39, 53, 58, 59, 66, 66, 69, 70, 73, 74, 74, 81, 84, 86, 87, 93, 99, 101, 106, 116, 117, 120, 127, 127, 131, 133, 135, 138, 142, 145, 148, 148, 156, 157, 165, 167, 172, 181, 186, 191, 191, 212, 213, 229, 230, 236, 238, 269, 283], "highest_longitudinal_frequency_at_gamma_cm-1": 284, "frequencies_at_zone_boundary_cm-1": {"q = (1, 0, 0) ≡ (0, 1, 0)": [-83, -61, 30, 39, 40, 43, 43, 51, 57, 58, 63, 67, 73, 74, 75, 78, 79, 83, 93, 94, 94, 98, 98, 101, 116, 117, 119, 122, 130, 133, 134, 135, 138, 142, 146, 148, 149, 153, 162, 166, 170, 171, 184, 189, 192, 195, 212, 213, 234, 238, 242, 253, 269, 284], "q = (0, 0, 1/2)": [-72, -72, 27, 27, 37, 37, 46, 46, 59, 59, 69, 69, 70, 70, 79, 79, 80, 80, 92, 92, 92, 92, 106, 106, 119, 119, 125, 125, 127, 127, 137, 137, 141, 141, 149, 149, 152, 152, 163, 163, 169, 169, 188, 188, 194, 194, 212, 212, 230, 230, 237, 237, 281, 281], "q = (1, 0, 1/2) ≡ (0, 1, 1/2)": [-72, -72, 34, 34, 47, 47, 49, 49, 56, 56, 65, 65, 71, 71, 78, 78, 84, 84, 89, 89, 97, 97, 97, 97, 118, 118, 123, 123, 126, 126, 136, 136, 137, 137, 149, 149, 150, 150, 167, 167, 169, 169, 188, 188, 191, 191, 212, 212, 236, 236, 244, 244, 279, 279], "q = (1/2, 1/2, 1/2)": [-55, -55, 63, 63, 66, 66, 74, 74, 80, 80, 84, 84, 88, 88, 90, 90, 94, 94, 98, 98, 103, 103, 113, 113, 122, 122, 126, 126, 134, 134, 138, 138, 146, 146, 149, 149, 155, 155, 162, 162, 164, 164, 175, 175, 191, 191, 215, 215, 223, 223, 233, 233, 258, 258], "q = (1/2, 1/2, 0)": [-54, -53, 62, 62, 68, 69, 71, 73, 77, 80, 83, 85, 87, 87, 92, 92, 94, 96, 99, 100, 102, 103, 114, 114, 121, 121, 124, 125, 133, 134, 138, 138, 142, 147, 149, 150, 154, 158, 162, 163, 164, 166, 172, 176, 189, 193, 214, 216, 223, 223, 232, 234, 255, 260]}, "dispersion_cm-1": {"(ζ, 0, 0)": {"ζ = 0": [-62, 0, 0, 0, 39, 53, 58, 59, 66, 66, 69, 70, 73, 73, 74, 81, 84, 86, 87, 93, 96, 99, 101, 106, 116, 117, 120, 127, 127, 131, 133, 135, 138, 142, 145, 148, 156, 157, 165, 167, 172, 178, 181, 186, 191, 191, 212, 229, 230, 236, 237, 238, 269, 283], "ζ = 1/2*": [-54, -54, 61, 62, 68, 68, 71, 74, 75, 82, 83, 86, 87, 88, 90, 92, 93, 96, 99, 101, 103, 103, 113, 113, 121, 121, 125, 125, 132, 135, 136, 139, 143, 148, 148, 149, 154, 159, 162, 164, 164, 166, 173, 176, 189, 193, 214, 215, 223, 224, 232, 234, 255, 260], "ζ = 1": [-83, -61, 30, 39, 40, 43, 43, 51, 57, 58, 63, 67, 73, 74, 75, 78, 79, 83, 93, 94, 94, 98, 98, 101, 116, 117, 119, 122, 130, 133, 134, 135, 138, 142, 146, 148, 149, 153, 162, 166, 170, 171, 184, 189, 192, 195, 212, 213, 234, 238, 242, 253, 269, 284]}, "(0, ζ, 0)": {"ζ = 0": [-83, -62, 0, 0, 0, 39, 53, 58, 59, 66, 66, 70, 72, 73, 74, 75, 81, 84, 87, 90, 93, 99, 101, 106, 117, 117, 120, 127, 131, 131, 135, 137, 138, 142, 146, 148, 148, 156, 157, 167, 172, 175, 181, 186, 191, 200, 212, 213, 229, 234, 238, 256, 269, 284], "ζ = 1/2*": [-83, -62, 18, 21, 32, 41, 48, 54, 56, 64, 65, 68, 69, 72, 75, 81, 83, 85, 88, 89, 93, 96, 101, 105, 116, 118, 119, 125, 130, 132, 134, 138, 139, 141, 143, 148, 149, 156, 160, 166, 171, 173, 183, 188, 192, 197, 212, 213, 233, 236, 239, 255, 269, 284], "ζ = 11/12*": [-83, -61, 30, 38, 39, 43, 45, 51, 56, 59, 63, 67, 71, 75, 75, 78, 79, 83, 93, 94, 94, 96, 99, 101, 115, 117, 119, 122, 130, 133, 135, 135, 138, 142, 145, 148, 149, 153, 161, 166, 170, 171, 184, 189, 192, 195, 212, 213, 234, 238, 242, 253, 269, 284], "ζ = 1": [-83, -61, 30, 39, 40, 43, 43, 51, 57, 58, 63, 67, 73, 74, 75, 78, 79, 83, 93, 94, 94, 98, 98, 101, 116, 117, 119, 122, 130, 133, 134, 135, 138, 142, 146, 148, 149, 153, 162, 166, 170, 171, 184, 189, 192, 195, 212, 213, 234, 238, 242, 253, 269, 284]}, "(0, 0, ζ)": {"ζ = 0": [-83, -62, 0, 0, 0, 40, 53, 58, 59, 66, 69, 70, 70, 74, 74, 80, 81, 84, 86, 90, 93, 99, 101, 110, 116, 117, 120, 127, 128, 131, 133, 135, 142, 145, 148, 148, 148, 157, 159, 165, 168, 172, 186, 190, 191, 197, 212, 213, 229, 230, 236, 239, 279, 283], "ζ = 1/4*": [-80, -65, 14, 19, 24, 37, 52, 54, 59, 64, 68, 70, 71, 72, 76, 79, 81, 83, 86, 91, 93, 98, 102, 109, 117, 118, 122, 125, 127, 131, 134, 135, 140, 146, 148, 148, 148, 156, 160, 165, 168, 171, 186, 190, 192, 196, 212, 213, 229, 230, 236, 238, 279, 283], "ζ = 1/2": [-72, -72, 27, 27, 37, 37, 46, 46, 59, 59, 69, 69, 70, 70, 79, 79, 80, 80, 92, 92, 92, 92, 106, 106, 119, 119, 125, 125, 127, 127, 137, 137, 141, 141, 149, 149, 152, 152, 163, 163, 169, 169, 188, 188, 194, 194, 212, 212, 230, 230, 237, 237, 281, 281]}}, "density_of_states": {"bin_width_cm-1": 20, "percent_of_modes": [0, 2, 5, 13, 15, 10, 13, 11, 9, 5, 3, 7, 2, 3, 0], "percent_imaginary": 2.0}, "mean_frequency_cm-1": null, "zero_point_energy_meV_per_atom": null, "vibrational_entropy_J_per_K_mol_atoms": null, "isochoric_heat_capacity_J_per_K_mol_atoms": null}, "structure": {"cell": {"a": 4.032, "b": 18.259, "c": 12.515}, "sites": [["Sr", "4a", 0, 0.1116, 0], ["Sr", "4a", 0, 0.1283, 0.378], ["Ga", "4a", 0, 0.4358, 0.2418], ["As", "4a", 0, 0.2183, 0.661], ["Se", "4a", 0, 0.0453, 0.6333], ["Se", "4a", 0, 0.2804, 0.0209], ["Se", "4a", 0, 0.3115, 0.3142], ["Se", "4a", 0, 0.3507, 0.6861], ["Se", "4a", 0, 0.4981, 0.905]], "relaxed_in": "r²SCAN+rVV10", "starting_structure": "a calculated one from the Alexandria database"}, "ground_state": {"method": "r²SCAN+rVV10", "program": "our DFT code", "energy_above_hull_meV_per_atom": 16, "magnetic_order": "none"}, "notes_on_the_results": {"notes": ["There are imaginary modes at 6 of the 6 wavevectors that were calculated. The lowest calculated mode is 83i cm⁻¹ at the zone-boundary point q = (1, 0, 0) ≡ (0, 1, 0). It has 59% of its kinetic energy on As and 40% on Se, and moves the atoms mostly along a. As moves furthest. So the crystal would distort at 0 K, unless zero-point motion prevents it. Heat can make such a structure stable, which harmonic phonons can't show.", "The sums over the modes don't count as values, since they need every mode to be real. With every imaginary mode, which is 2.0% of all, taken as a real one of the same size, the sums over the zone give a mean frequency of 131 cm⁻¹, a zero-point energy of 24.3 meV per atom, and at 298 K an entropy of 39.9 and a heat capacity of 24.0 J/(K·mol of atoms). The lowest gap in the spectrum runs from 200 to 212 cm⁻¹."]}, "run_times": {"this_property": ["Our DFT code, r²SCAN+rVV10 single point, 145 runs: from 14 s (18 atoms, 80 k-points) to 4.5 min (36 atoms, 40 k-points) on 16 vCPUs, summing to 2.8 h.", "Our DFT code, r²SCAN DFPT permittivity and Born charges with their ground state (18 atoms, 40 k-points, further k-points of its own for the field's response): 1.8 min on 16 vCPUs (Intel Xeon).", "phonopy, phonon spectrum and thermal properties from given force constants (18 atoms): 5 s on 4 vCPUs (AMD EPYC).", "phonopy, phonon density of states from given force constants (18 atoms): 2 s on 4 vCPUs (AMD EPYC).", "phonopy, phonon dispersion from given force constants (18 atoms): 2 s on 4 vCPUs (AMD EPYC).", "Together these used 46 vCPU-hours."]}}